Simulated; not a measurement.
{"formula": "Sr2Ag3Ga5", "space_group": "P-4m2", "property": "orbital make-up of the electronic states", "method": {"name": "r²SCAN, with Löwdin's projections of the states", "program": "our DFT code", "known_error": "In our tests on 61 crystals, our DFT code and VASP agreed within 0.05 eV on a centre and 1 point on a share nine times in ten, but another choice of orbitals often changes a share by 10 to 60% of itself, and typically moves a centre by 0.1 eV, or by 0.3 for an early metal's d and 0.7 for a metal's p."}, "notes": ["Our DFT code projects the states on free atoms' orbitals, made orthogonal by Löwdin's method, and our own script averages over energy, so counts and shares are approximate.", "A shell's centre is the mean energy of the middle 80% of its filled states, over all its element's atoms, and its marks are the means around their 10% and 90% points. Its count includes its share of the bonds, so a formally empty shell has one too.", "Energies are from the Fermi level, and states are counted down to −12 eV, or −17 for Ga 4s and Ga 4p. A shell may have gaps between its marks, so its centre is a mean and needn't be a level. Weight in a distant band can pull a mark far out, and the centre too.", "Densities of states are of both spins, and are converged to about 5%, except beside narrow peaks and in dips. Those at the Fermi level are averaged over about 0.1 eV, so beside a steep edge they take in its tail.", "The rest of the states lies in shells that aren't named, such as most elements' outer s, or in no orbital, as between the atoms. Most metals' empty p shells aren't projected on, so their neighbours' counts and shares take in part of that weight.", "The empty d shell of Sr is projected on for the shares, and not for the counts.", "The d shell of Sr is wide enough to take in part of the neighbours' states, so its weight at the Fermi level can be too high."], "values": {"filled_shells": {"Ag 4d": {"electrons_per_atom": 9.8, "centre_eV": -5.16, "lower_mark_eV": -6.0, "upper_mark_eV": -4.0}, "Ga 4s": {"electrons_per_atom": 1.2, "centre_eV": -6.2, "lower_mark_eV": -9.5, "upper_mark_eV": -1.9}, "Ga 4p": {"electrons_per_atom": 2.4, "centre_eV": -2.97, "lower_mark_eV": -7.4, "upper_mark_eV": -0.5}}, "states_at_the_fermi_level_per_eV_per_atom": 0.34, "mean_states_per_eV_per_atom_in_ranges_from_the_fermi_level": {"−1.5 to 0 eV": 0.35, "−0.3 to 0 eV": 0.33, "0 to 0.3 eV": 0.4, "0 to 1.5 eV": 0.37}, "shares_at_the_fermi_level_percent": {"Ga 4p": 52, "Sr 4d": 21, "Ga 4s": 8, "Ag 4d": 5, "the rest": 15}, "states_at_the_fermi_level_per_eV_per_atom_of_its_element": {"Sr 4d": 0.35, "Ag 4d": 0.057, "Ga 4s": 0.052, "Ga 4p": 0.36}}, "structure": {"cell": {"a": 4.422, "c": 11.167}, "sites": [["Sr", "2g", 0, 0.5, 0.2573], ["Ag", "1a", 0, 0, 0], ["Ag", "2g", 0, 0.5, 0.8587], ["Ga", "1b", 0.5, 0.5, 0], ["Ga", "1c", 0.5, 0.5, 0.5], ["Ga", "1d", 0, 0, 0.5], ["Ga", "2g", 0, 0.5, 0.6282]], "relaxed_in": "r²SCAN", "starting_structure": "a calculated one from the Alexandria database"}, "ground_state": {"method": "r²SCAN", "program": "our DFT code", "energy_above_hull_meV_per_atom": 50, "magnetic_order": "none"}, "notes_on_the_results": {"notes": ["Within 1.5 eV of the Fermi level the density of states, per eV and atom and averaged over about 0.1 eV, is highest (0.54) at +0.35 eV. It stays above half of that from −2.53 to +1.48 eV, which reaches beyond those 1.5 eV. Within 1.5 eV of the Fermi level it is lowest (0.26) at the upper end of that range.", "The remaining notes are on the crystal's structure and ground state.", "Another structure of this formula, one from Alexandria in space group Ibam, lies 24 meV per atom below the crystal."]}, "run_times": {"this_property": ["Our DFT code, r²SCAN single point with density of states, 2 runs (10 atoms, 256 k-points, 1,350-point k-mesh for the density of states): 19 to 57 s each on 16 vCPUs.", "Of these, the runs added for the analysis of the shells (methods run: r²SCAN) used 15 vCPU-minutes.", "Of these, the runs added for the analysis of the Fermi level (methods run: r²SCAN) used 5.1 vCPU-minutes.", "A calculation may also rest on runs that weren't added for it."]}}